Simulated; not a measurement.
{"formula": "TiNbTe4", "space_group": "P2/m", "property": "plasma frequency and Fermi velocity", "method": {"name": "r²SCAN+rVV10", "program": "The DFT code and BoltzTraP2 26.3.1", "known_error": "In our tests on 28 metals, its plasma frequencies missed the measured ones by 13% in the median and were mostly too high, most of all in the magnets Fe and FeSn, at 1.7 and 2.6 times the measured."}, "notes": ["BoltzTraP2 interpolated the bands from 896 irreducible k-points. The sums over the Fermi surface are at 300 K, without spin–orbit coupling. The plasma frequency is Drude's, unscreened. All electrons are taken to have one mean free path λ, which isn't calculated. Correlations that make electrons heavier are left out."], "structure": {"cell": {"a": 6.474, "b": 3.734, "c": 6.759, "beta": 89.93}, "sites": [["Ti", "1a", 0, 0, 0], ["Nb", "1e", 0.5, 0.5, 0], ["Te", "2m", 0.3297, 0, 0.7376], ["Te", "2n", 0.1627, 0.5, 0.2579]], "relaxed_in": "r²SCAN+rVV10", "starting_structure": "a calculated one from the Alexandria database"}, "values": {"plasma_frequency_eV": 3.29, "rms_fermi_velocity_1e5_m_per_s": 4.37, "resistivity_times_mean_free_path_1e-16_ohm_m2": 20.8, "lowest_plasma_frequency_eV": 1.68, "highest_plasma_frequency_eV": 4.05, "resistivity_times_mean_free_path_along_best_axis_1e-16_ohm_m2": 14.5, "resistivity_times_mean_free_path_along_worst_axis_1e-16_ohm_m2": 65.6}, "ground_state": {"method": "r²SCAN+rVV10", "program": "dft", "energy_above_hull_meV_per_atom": 26, "magnetic_order": "none"}, "notes_on_the_results": {"notes": ["The plasma frequency is 4.05 eV along a, 3.65 along b and 1.68 along c, with a root mean square of 3.29. On their own k-mesh, these sums have 0.59 states per eV and atom at the Fermi level.", "The resistivity times λ is 14.5 × 10⁻¹⁶ Ω m² along a, 16.5 along b and 65.6 along c, with a harmonic mean of 20.8."]}, "run_times": {"this_property": ["r²SCAN+rVV10 single point with band energies, 5 runs (6 atoms, 252 k-points): from 8 s (bands at 130 k-points) to 16 s (bands at 896 k-points) on 16 vCPUs (AMD EPYC), summing to 58 s.", "BoltzTraP2, band interpolation and Boltzmann transport, 3 runs (6 atoms): from 2 s (4 bands, 130 irreducible k-points) to 4 s (5 bands, 896 irreducible k-points) on 4 vCPUs (AMD EPYC), summing to 8 s.", "Together these used 16 vCPU-minutes."]}}